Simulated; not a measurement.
{"formula": "SrNbO3", "space_group": "Pm-3m", "property": "dilute substitutional solute", "of": {"solute": "Pd"}, "method": {"name": "r²SCAN supercell, relaxed in a fixed cell and corrected for its strain", "program": "dft", "known_error": "In pure non-magnetic metals, plain r²SCAN missed 22 measured heats of solution by 0.13 eV on average and up to 0.5, 32 changes of volume by 0.6 Å³ and up to 3.8, with transition metals' the worst, and 18 bindings with a vacancy by 0.07 eV and up to 0.2, and all three heats at saturation were 0.3 to 0.7 eV too high; no compound was checked."}, "notes": ["One atom of Pd took the place of one of Sr or Nb or O in a supercell of 60 atoms that repeats every 9.9 Å, and the atoms were relaxed in the fixed cell. Each of three unlike sites was calculated.", "Only the kinds of vacancy beside the solute were calculated, and the host's commonest may be another.", "The remaining notes are on the crystal's structure and ground state.", "A measured crystal that otherwise matches it is reported with a distortion to a lower symmetry, which the calculated one lacks."], "caution": "Some of these results are doubtful; see the notes after them.", "values": {"replaces": "Sr", "heat_of_solution_from_its_element_eV": 3.25, "chemical_potential_of_the_replaced_atom_for_that_heat_from_its_element_eV": -1.44, "heat_of_solution_at_saturation_eV": 3.84, "change_of_volume_Å3_per_solute_atom": -4.8, "strongest_binding_with_a_neighbouring_vacancy_eV": 0.02, "that_vacancy_is_of": "Sr"}, "structure": {"cell": {"a": 4.038}, "sites": [["Sr", "1a", 0, 0, 0], ["Nb", "1b", 0.5, 0.5, 0.5], ["O", "3c", 0, 0.5, 0.5]], "relaxed_in": "r²SCAN", "starting_structure": "a calculated one from the Materials Project"}, "ground_state": {"method": "r²SCAN", "program": "dft", "energy_above_hull_meV_per_atom": 4, "magnetic_order": "none"}, "notes_on_the_results": {"notes": ["Its heat of solution on Sr is 3.25 eV, counted from fcc Pd (space group Fm-3m, ferromagnetic in r²SCAN, unlike the real metal; the moments lower that metal by about 10 meV per Pd atom). That is for the growth of the host that favours the solute most, with a chemical potential, counted from the element at 0 K, of −1.44 eV for Sr, in equilibrium with solid Sr₄Nb₂O₉ from the Materials Project, solid Sr₇Nb₆O₂₁ from the Materials Project and solid SrNb₂O₄ from the Materials Project. The heat would be 3.36 eV on Nb and 3.57 eV on O, in the growth that favours each. At saturation the heat on Sr is 3.84 eV, with chemical potentials, counted from the elements at 0 K, of −0.59 eV for Pd and −1.44 eV for Sr, in equilibrium with solid Sr₄Nb₂O₉ from the Materials Project, solid Sr₇Nb₆O₂₁ from the Materials Project, solid SrNb₂O₄ from the Materials Project and solid NbPd₂ from the Materials Project. The higher the heat at saturation, the less dissolves.", "With the Pd on Sr, relaxing moves the nearest atoms: 12 O by between 0.09 Å inwards and 0.27 Å outwards. The Pd ends 0.45 Å off the site, and as nearest neighbours has 12 O at 2.60 to 3.30 Å and 2 Nb at 3.09 to 3.24 Å. By the cell's stress and the host's bulk modulus, each atom of Pd would shrink the crystal by 4.8 Å³, or 36% of a mean atom's volume. For the fixed cell's strain, 0.01 eV has been taken off its energy there. The solute is set against the supercell relaxed without it, which lies 0.14 eV under the undistorted crystal. The Pd has next to no moment.", "On Nb the Pd would change the volume by +6.9 Å³, ends 1.15 Å off the site, and has 2 O at 1.98 to 2.06 Å. On O it would change the volume by +14.3 Å³, ends 1.04 Å off the site, and has 2 Nb at 2.43 Å, 3 O at 2.62 to 2.71 Å and 2 Sr at 2.67 to 2.71 Å.", "Its binding energy with a vacancy of Sr at 4.04 Å is 0.02 eV, which is too little to tell from none. There the Pd, which is on Sr, moves 2.02 Å towards the empty site, which is 50% of the way. That is counted from the solute and the vacancy in cells of their own, with every cell corrected for its strain. A lone vacancy takes 0.63 eV on Sr and 1.80 eV on O, in the growth for which the heat of solution is given. Each cell is also set against the host as that relaxes once the cell's defects are undone. Against the undistorted host, the binding of 0.02 eV would be −0.12 eV.", "With a vacancy of O at 2.86 Å, the Pd moves over half way into the empty site, and the cell lies 2.30 eV under the two apart. That can part into other defects than those two, so it isn't counted as a binding, though it may be bound.", "A vacancy of O at 2.86 Å gains 2.30 eV beside the Pd, and alone takes only 1.80 eV in the growth for which the heat of solution is given. So by these energies the Pd would make its own vacancy, and dissolve more cheaply than the heat of solution says, which is for the lone atom.", "No site between the atoms was calculated. Each cell was relaxed again after the Pd, or a lone vacancy's neighbour, had been pushed 0.3 Å off its place, so that no symmetry could hold it. That lowered the cell's energy by 0.08 eV for the lone Pd on Sr, 0.77 eV for the lone Pd on Nb, 0.59 eV for the lone Pd on O, 0.04 eV for the lone vacancy of Sr and 0.12 eV for the lone vacancy of O, and the results above are for those forms. A lower form may still have been missed. Zero-point motion and the entropy of vibrations are left out."]}, "run_times": {"this_property": ["Choice of a supercell: 2 s on 16 vCPUs (AMD EPYC).", "r²SCAN single point (5 atoms, 2,304 k-points): 15 s on 4 vCPUs (AMD EPYC).", "r²SCAN single point, 4 runs (59 atoms): from 43 s (3×3×3 k-mesh, spin-polarised) to 3.7 min (192 k-points, spin-polarised) on 16 vCPUs (AMD EPYC), summing to 8.2 min.", "r²SCAN single point, 2 runs (5 atoms, 2,304 k-points): 23 to 24 s each on 4 vCPUs (AMD EPYC).", "r²SCAN single point, 30 runs: from 38 s (60 atoms, 3×3×3 k-mesh, spin-polarised) to 9.5 min (59 atoms, 192 k-points, spin-polarised) on 16 vCPUs (AMD EPYC), summing to 84 min.", "r²SCAN relaxation in a fixed cell, 22 runs (3×3×3 k-mesh): from 23 s (60 atoms, 4 steps) to 3.6 min (59 atoms, spin-polarised, 8 steps) on 16 vCPUs (AMD EPYC), summing to 30 min.", "r²SCAN relaxation in a fixed cell, 5 runs (3×3×3 k-mesh): from 24 s (59 atoms, 6 steps) to 72 s (59 atoms, spin-polarised, 6 steps) on 16 vCPUs (AMD EPYC), summing to 3.3 min.", "Together these used 34 vCPU-hours.", "Its runs, timed or not, include those on the perfect crystal, but not any shared ones behind its elements' energies and its competing phases."]}}